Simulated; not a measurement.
{"formula": "Sc6Pt5", "space_group": "Immm", "property": "orbital make-up of the electronic states", "method": {"name": "r²SCAN, with Löwdin's projections of the states", "program": "our DFT code", "known_error": "In our tests on 61 crystals, our DFT code and VASP agreed within 0.05 eV on a centre and 1 point on a share nine times in ten, but another choice of orbitals often changes a share by 10 to 60% of itself, and typically moves a centre by 0.1 eV, or by 0.3 for an early metal's d and 0.7 for a metal's p."}, "notes": ["Our DFT code projects the states on free atoms' orbitals, made orthogonal by Löwdin's method, and our own script averages over energy, so counts and shares are approximate.", "A shell's centre is the mean energy of the middle 80% of its filled states, over all its element's atoms, and its marks are the means around their 10% and 90% points. Its count includes its share of the bonds, so a formally empty shell has one too.", "Energies are from the Fermi level, and states are counted down to −12 eV, or −17 for Sc 3d. A shell may have gaps between its marks, so its centre is a mean and needn't be a level. Weight in a distant band can pull a mark far out, and the centre too.", "Densities of states are of both spins, and are converged to about 5%, except beside narrow peaks and in dips. Those at the Fermi level are averaged over about 0.1 eV, so beside a steep edge they take in its tail.", "The rest of the states lies in shells that aren't named, such as most elements' outer s, or in no orbital, as between the atoms. Most metals' empty p shells aren't projected on, so their neighbours' counts and shares take in part of that weight.", "The d shell of Sc is wide enough to take in part of the neighbours' states, so its weight in the filled states and at the Fermi level can be too high.", "These states are calculated without spin–orbit coupling, which would split Pt 5d."], "values": {"filled_shells": {"Sc 3d": {"electrons_per_atom": 1.8, "centre_eV": -2.82, "lower_mark_eV": -5.3, "upper_mark_eV": -0.5}, "Pt 5d": {"electrons_per_atom": 9.0, "centre_eV": -4.05, "lower_mark_eV": -5.1, "upper_mark_eV": -2.7}}, "states_at_the_fermi_level_per_eV_per_atom": 0.54, "mean_states_per_eV_per_atom_in_ranges_from_the_fermi_level": {"−1.5 to 0 eV": 0.44, "−0.3 to 0 eV": 0.36, "0 to 0.3 eV": 0.88, "0 to 1.5 eV": 1.18}, "shares_at_the_fermi_level_percent": {"Sc 3d": 55, "Pt 5d": 19, "the rest": 26}, "states_at_the_fermi_level_per_eV_per_atom_of_its_element": {"Sc 3d": 0.55, "Pt 5d": 0.23}}, "structure": {"cell": {"a": 4.541, "b": 6.686, "c": 13.652}, "sites": [["Sc", "4g", 0, 0.2563, 0], ["Sc", "8l", 0, 0.2461, 0.3366], ["Pt", "2b", 0, 0.5, 0.5], ["Pt", "4i", 0, 0, 0.1681], ["Pt", "4j", 0.5, 0, 0.3306]], "relaxed_in": "r²SCAN", "starting_structure": "a calculated one from the Alexandria database"}, "ground_state": {"method": "r²SCAN", "program": "our DFT code", "energy_above_hull_meV_per_atom": 26, "magnetic_order": "none"}, "notes_on_the_results": {"notes": ["Within 1.5 eV of the Fermi level the density of states, per eV and atom and averaged over about 0.1 eV, is highest (1.71) at +1.45 eV. Within 1.5 eV of the Fermi level it is lowest (0.32) at −1.15 eV."]}, "run_times": {"this_property": ["Our DFT code, r²SCAN single point with density of states (11 atoms, 8×8×8 k-mesh, 15×15×15 k-mesh for the density of states): 55 s on 16 vCPUs (AMD EPYC)."]}}